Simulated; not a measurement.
{"formula": "Pu(HPO3)2", "space_group": "P-3m1", "property": "vacancy", "of": {"defect": "O vacancy", "charge": 0}, "method": {"name": "r²SCAN+rVV10 supercell, relaxed in a fixed cell", "program": "dft", "known_error": "In 25 pure metals the vacancy's energy was 0.3 eV from the measured one on average and up to 1.1 eV off, and O's in twelve oxides 0.8 eV and up to 1.9; no alloy or metallic compound was checked, and of magnetic compounds only two oxides, whose O vacancies were 0.3 and 0.9 eV too high."}, "notes": ["It is in an antiferromagnetic supercell of 66 atoms that repeats every 10.0 Å.", "In the compound the chemical potential of O is at most its element's, and wherever it is lower, the vacancy costs less by as much.", "Only the neutral defect was calculated, though in a crystal with a gap a charged one may cost less.", "The values leave out spin–orbit coupling.", "The remaining notes are on the crystal's structure and ground state.", "A partly filled 5f shell has several states in r²SCAN, and a calculation can end in one that is up to 0.1 eV per atom above the lowest, with another gap and another ranking of the magnetic orders.", "r²SCAN puts the filled 5f levels of plutonium too high and the empty ones too low, so the real gap may be much wider than r²SCAN's, as it was by 1.5 to 2 eV in our tests of three dioxides.", "With spin–orbit coupling a gap in r²SCAN+rVV10 is usually too narrow, so it needn't be nearer the real one than the gap without.", "r²SCAN+rVV10 can choose the wrong magnetic order, or give one to a crystal that really has none."], "caution": "Some of these results are doubtful; see the notes after them.", "values": {"formation_energy_with_its_atom_put_in_its_element_eV": 4.66, "the_same_with_no_atom_moved_eV": 5.0, "element_as": "O₂ molecules", "change_of_net_moment_muB": 0.0}, "structure": {"cell": {"a": 5.716, "c": 5.206}, "sites": [["Pu", "1a", 0, 0, 0], ["H", "2d", "1/3", "2/3", 0.5894], ["P", "2d", "1/3", "2/3", 0.321], ["O", "6i", 0.1859, 0.8141, 0.2368]], "relaxed_in": "r²SCAN+rVV10", "starting_structure": "a calculated one, made by putting other elements into a structure from the Materials Project or the Crystallography Open Database and relaxing it with the learned potential PET-OMat"}, "ground_state": {"method": "r²SCAN+rVV10", "program": "dft", "energy_above_hull_meV_per_atom": 88, "magnetic_order": "antiferromagnetic", "kind_of_order_is_decided_in_this_method": false}, "notes_on_the_results": {"notes": ["A magnetic order or a slight distortion makes its O atoms unlike, and this is the cheapest that was calculated.", "Relaxing moves the nearest atom, P, by 0.37 Å inwards. The distances that shorten by 0.4 Å or more, to under 3.6 Å, are 1 P–Pu from 3.67 to 3.18 Å, 2 O–P from 3.99 to 3.46 Å and 2 O–O from 3.84 to 3.38 Å.", "The crystal's gap in r²SCAN+rVV10 is 1.60 eV, and the vacancy leaves 2.0 electrons in it, about 0.7 eV above the valence band.", "A learned potential (PET-OMat) finds the crystal itself ready to distort, which may be its own error, so DFT started from the undistorted crystal. Other minima weren't looked for, and one may be lower. Also relaxed: another O, 0.44 eV higher (its largest move is P's 0.59 Å, its shortest new contact is P–Pu at 3.10 Å and its highest filled level lies about 0.8 eV above the valence band).", "The supercell may have ended in another state of the 5f electrons than the perfect crystal, which would shift this energy.", "The remaining notes are on the crystal's structure and ground state.", "The crystal's relaxation moved far from the starting structure.", "The ground state's moments on plutonium are the spins alone, without the orbital moments that spin–orbit coupling brings. The real moments on plutonium, and their order, may be quite different, or they may vanish.", "The magnetic order is undecided, since the lowest states are too close to rank with confidence.", "The gap depends on the order: in r²SCAN+rVV10 and on the same k-points, another state, with a net moment of 4.0 μB per formula unit, has a gap that is 0.30 eV narrower.", "In its magnetic order, a distortion strains the crystal by up to 1.6% and shifts atoms by up to 0.08 Å, which is averaged out in the structure that is given."]}, "run_times": {"this_property": ["The learned potential PET-OMat, relaxations of a supercell with a vacancy (65 atoms, 2 defect positions): 1.8 min on 16 vCPUs (AMD EPYC).", "r²SCAN+rVV10 relaxation in a fixed cell, with its SCF unconverged (65 atoms, 8 k-points, spin-polarised): 12 min on 16 vCPUs (Intel Xeon).", "r²SCAN+rVV10 relaxation in a fixed cell (65 atoms, 8 k-points, spin-polarised, 22 steps): 99 min on 32 vCPUs (Intel Xeon).", "r²SCAN+rVV10 relaxation in a fixed cell, 2 runs (8 k-points, spin-polarised): 11 min (65 atoms, 10 steps) and 23 min (66 atoms, 7 steps) on 16 vCPUs.", "r²SCAN+rVV10 single point, 4 runs (spin-polarised): from 50 s (22 atoms, 48 k-points) to 5.5 min (65 atoms, 8 k-points) on 16 vCPUs, summing to 13 min.", "r²SCAN+rVV10 single point (22 atoms, 24 k-points, spin-polarised): 1.8 min on 4 vCPUs (Intel Xeon).", "Together these used 69 vCPU-hours.", "Its runs, timed or not, include those on the perfect crystal, but not any shared ones behind its element's energy."]}}